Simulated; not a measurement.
{"formula": "CaMgBi2", "space_group": "P4/nmm", "property": "orbital make-up of the electronic states", "method": {"name": "r²SCAN+rVV10, with Löwdin's projections of the states", "program": "our DFT code", "known_error": "In our tests on 61 crystals, our DFT code and VASP agreed within 0.05 eV on a centre and 1 point on a share nine times in ten, but another choice of orbitals often changes a share by 10 to 60% of itself, and typically moves a centre by 0.1 eV, or by 0.3 for an early metal's d and 0.7 for a metal's p."}, "notes": ["Our DFT code projects the states on free atoms' orbitals, made orthogonal by Löwdin's method, and our own script averages over energy, so counts and shares are approximate.", "A shell's centre is the mean energy of the middle 80% of its filled states, over all its element's atoms, and its marks are the means around their 10% and 90% points. Its count includes its share of the bonds, so a formally empty shell has one too.", "Energies are from the Fermi level, and states are counted down to −17 eV. A shell may have gaps between its marks, so its centre is a mean and needn't be a level. Weight in a distant band can pull a mark far out, and the centre too.", "Densities of states are of both spins, and are converged to about 5%, except beside narrow peaks and in dips. Those at the Fermi level are averaged over about 0.1 eV, so beside a steep edge they take in its tail.", "The rest of the states lies in shells that aren't named, such as most elements' outer s, or in no orbital, as between the atoms. Most metals' empty p shells aren't projected on, so their neighbours' counts and shares take in part of that weight.", "The empty d shell of Ca is projected on for the shares, and not for the counts.", "The d shell of Ca is wide enough to take in part of the neighbours' states, so its weight at the Fermi level can be too high.", "These states are calculated without spin–orbit coupling, which would split Bi 6p."], "structure": {"origin_choice": 2, "cell": {"a": 4.533, "c": 11.447}, "sites": [["Ca", "2c", 0.25, 0.25, 0.2796], ["Mg", "2a", 0.75, 0.25, 0], ["Bi", "2b", 0.75, 0.25, 0.5], ["Bi", "2c", 0.25, 0.25, 0.8328]], "relaxed_in": "r²SCAN+rVV10", "starting_structure": "a calculated one from the Alexandria database"}, "values": {"filled_shells": {"Bi 6s": {"electrons_per_atom": 1.9, "centre_eV": -10.87, "lower_mark_eV": -11.9, "upper_mark_eV": -7.4}, "Bi 6p": {"electrons_per_atom": 4.2, "centre_eV": -2.41, "lower_mark_eV": -4.5, "upper_mark_eV": -0.9}}, "states_at_the_fermi_level_per_eV_per_atom": 0.24, "mean_states_per_eV_per_atom_in_ranges_from_the_fermi_level": {"−1.5 to 0 eV": 0.47, "−0.3 to 0 eV": 0.18, "0 to 0.3 eV": 0.13, "0 to 1.5 eV": 0.26}, "shares_at_the_fermi_level_percent": {"Bi 6p": 62, "Ca 3d": 31, "Bi 6s": 3, "the rest": 4}, "states_at_the_fermi_level_per_eV_per_atom_of_its_element": {"Ca 3d": 0.3, "Bi 6s": 0.013, "Bi 6p": 0.3}}, "ground_state": {"method": "r²SCAN+rVV10", "program": "our DFT code", "energy_above_hull_meV_per_atom": 33, "magnetic_order": "none"}, "notes_on_the_results": {"notes": ["Within 1.5 eV of the Fermi level the density of states, per eV and atom and averaged over about 0.1 eV, is highest (0.84) at −1.45 eV. Within 1.5 eV of the Fermi level it is lowest (0.12) at +0.15 eV."]}, "run_times": {"this_property": ["Our DFT code, r²SCAN+rVV10 single point with density of states, 2 runs (8 atoms, 192 k-points, 1,350-point k-mesh for the density of states): 11 to 17 s each on 16 vCPUs (AMD EPYC).", "Of these, the runs added for the analysis of the shells (methods run: r²SCAN+rVV10) used 2.9 vCPU-minutes.", "Of these, the runs added for the analysis of the Fermi level (methods run: r²SCAN+rVV10) used 4.5 vCPU-minutes.", "A calculation may also rest on runs that weren't added for it."]}}